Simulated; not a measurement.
{"material": "amorphous SiO₂/largely crystalline HfO₂ with an oxide layer of 50% Al and 50% Be, at 3.6×10¹⁴ cations/cm²", "family": "thinner and thicker dipole layers between amorphous silica and largely crystalline hafnia", "design": {"dopant": "Be", "codopant": "Al", "share": 50, "cations": 4}, "added_cations_1e14_per_cm2": {"Al": 1.81, "Be": 1.81}, "method": "Learned potentials made this structure. NEP89 quenched the two films, and PET-MAD relaxed them, and then, with every mass set to 25 u, melted the middle of the stack at 5000 K, held it at 3200 K for 4.5 ps, cooled it to 1400 K in 9 ps and then to 100 K, and relaxed it. r²SCAN at 500 eV (PAW, Γ point, dipole correction) then relaxed it for up to 12 steps, towards 0.12 eV/Å. Atoms tagged 0 stayed where the potentials put them, and those tagged 2 moved as one body. The undoped stacks' and crystalline oxides' values were calculated beforehand in the DFT code, with the same PAW files. A threshold shift is the vacuum step of a blank, which is the same stack with a layer of HfO₂, less this stack's. The blank's layer has as many cations as this one. What HSE06 adds to the blank is taken from a blank with eight. No cell was tested for whether bonds still join the silica to the hafnia.", "check_against_measurements": "At this dose the method failed its check. With La, Al and Y, mean shifts from the blank were 0.165 V off, where predicting no shift gives 0.166, though the three came out in the measured order. From the stack with no layer, which wasn't the check's zero, they were 0.05 V off. The measured values were interpolated or scaled from other doses, and the other elements and quantities are unchecked at this one. Measured with Al alone, in other stacks: +40 mV for each 10¹⁴/cm² (Suarez-Segovia et al., IEEE Electron Device Letters), and +0.12 V for 0.56 nm of its oxide (Zheng et al., IEEE Transactions on Electron Devices, 2022). No measured shift was compared for Be.", "limits": "There is no silicon channel, gate metal or fixed charge, and the layer was put at the interface by hand. The potentials have no explicit long-range electrostatics. PET-MAD's energies favour large dipoles more than r²SCAN's do, so it probably exaggerates differences between layers. The slab's free faces can set its gap. The melt's height is fixed by an assumed volume for each oxide, which the added thickness mostly repeats.", "note": "This is one small glass. Its step scatters from glass to glass by 0.6 to 1.2 V, depending on the layer, so only the mean of many is a prediction. A state's shares are as the DFT code divides it among the atoms, and another division would give other shares.", "zero_of_the_shifts": "The blank only adds HfO₂ to HfO₂, which should shift nothing, yet its vacuum step lies 0.21 ± 0.05 V from that of the stack with no layer, for an unknown cause. So the zero of these shifts is unsure by about that much, and those from the blank were mostly more negative than the measured ones.", "threshold_shift_of_all_cells_V": {"mean": 0.135, "standard_error": 0.071, "cells": 126, "mean_from_the_stack_with_no_layer": 0.341}, "r2SCAN": {"vacuum_step_hafnia_less_silica_eV": -2.488, "slab_gap_eV": 3.61, "highest_filled_state_shares": {"O": 0.96, "Si": 0.03, "Hf": 0.0, "Al": 0.01, "Be": 0.0}, "lowest_empty_state_shares": {"O": 0.4, "Si": 0.0, "Hf": 0.6, "Al": 0.0, "Be": 0.0}, "threshold_shift_V": 1.117, "largest_force_left_eV_per_angstrom": 0.079, "dopants": {"Al": {"effective_coordination_number": 3.88, "oxygen_bond_angstrom": 1.756, "share_of_its_oxygens_on_Si": 0.62, "share_of_its_oxygens_on_Hf": 0.25}, "Be": {"effective_coordination_number": 2.9, "oxygen_bond_angstrom": 1.546, "share_of_its_oxygens_on_Si": 0.4, "share_of_its_oxygens_on_Hf": 0.4}}, "Si_O_Si_bridges": 45, "oxygens_on_one_Si": 7, "O_O_bonds": 0}, "structure_from_the_learned_potentials": {"cell_angstrom": [10.5, 10.5, 27.0], "elements": "O O O O O O O O O Si O O Si Si O Si Si Si O O O O O O O Si O O O O O Si O O O O O O O O O O Si Si Si O Si O O O Si O O O Si Si O O Si Si Si O Si O Si Si O O Si O Si Si O Hf O O O O O O O Hf Hf O O O Hf Hf O Hf O O O Hf Hf O Hf O O O Hf O O O O O O Hf O O O O Hf O O Hf O Hf Hf O O O O Hf O Hf O O O O O Hf O Hf Hf O Hf Hf O Hf O Hf O O O Al Be O O Al O O Be", "tags": "100100010010101110101101110110001101111000110010000000101110111110110000222121121221112121122211111112121211212221111122122112111222221221222122111111111", "positions_angstrom": [[0.901, 0.698, 9.925], [7.977, 2.748, 6.709], [0.426, 9.484, 7.292], [2.306, 9.339, 12.061], [2.584, 2.646, 5.582], [4.185, 0.449, 6.043], [9.515, 9.741, 5.105], [1.456, 5.69, 9.623], [2.039, 4.202, 7.608], [7.746, 1.691, 7.905], [0.088, 10.415, 12.098], [6.371, 1.012, 7.448], [2.271, 1.374, 9.313], [0.568, 9.525, 5.665], [5.855, 8.921, 14.558], [5.45, 5.566, 9.433], [1.208, 5.715, 11.223], [9.56, 9.828, 8.079], [6.249, 9.896, 10.156], [1.297, 8.131, 5.168], [8.628, 6.333, 9.821], [3.175, 0.448, 10.314], [8.597, 4.931, 5.468], [8.899, 8.371, 11.777], [7.445, 1.903, 9.472], [2.426, 3.032, 11.621], [0.085, 3.268, 6.08], [8.462, 5.183, 14.157], [5.959, 7.16, 9.426], [8.351, 9.051, 7.324], [9.152, 0.88, 7.909], [5.559, 10.349, 6.701], [6.516, 3.942, 13.11], [10.251, 6.171, 11.738], [2.138, 6.81, 7.344], [1.753, 1.594, 12.245], [9.578, 9.43, 9.642], [5.842, 1.79, 11.427], [1.382, 4.239, 11.877], [9.245, 4.48, 8.052], [2.243, 1.184, 7.734], [7.773, 6.522, 7.419], [8.827, 6.818, 11.34], [3.249, 8.065, 11.726], [9.147, 3.828, 6.544], [1.614, 5.299, 5.285], [7.106, 5.41, 13.322], [8.038, 7.598, 5.082], [1.598, 0.23, 5.332], [6.657, 4.666, 8.679], [1.607, 3.85, 6.09], [4.051, 5.562, 8.602], [10.165, 6.702, 6.448], [6.602, 9.758, 5.561], [6.84, 0.879, 10.618], [1.216, 6.734, 6.009], [2.466, 2.858, 9.976], [4.215, 7.723, 12.977], [5.368, 8.705, 9.449], [2.69, 1.112, 6.165], [5.053, 7.568, 14.311], [2.305, 6.769, 11.727], [9.307, 9.82, 11.202], [4.022, 8.379, 10.343], [1.772, 0.152, 11.265], [8.066, 5.465, 8.6], [5.266, 4.848, 10.838], [8.176, 0.428, 11.462], [8.619, 6.443, 6.046], [5.19, 9.317, 7.933], [2.451, 5.576, 8.356], [8.099, 9.102, 5.712], [5.622, 3.877, 20.1], [4.153, 7.377, 21.488], [2.857, 2.13, 21.863], [4.271, 5.704, 17.925], [5.299, 9.127, 21.913], [7.003, 5.524, 18.232], [8.032, 1.97, 14.711], [8.152, 3.878, 19.91], [5.96, 6.169, 14.283], [6.739, 5.627, 20.391], [1.488, 2.13, 20.388], [4.31, 2.136, 18.098], [9.542, 5.569, 18.067], [0.068, 1.637, 14.412], [1.49, 9.129, 20.385], [0.434, 5.657, 16.628], [0.05, 2.127, 21.914], [3.116, 0.387, 17.745], [6.842, 7.381, 16.521], [2.858, 9.132, 21.86], [2.856, 5.633, 21.862], [4.152, 0.377, 21.49], [8.418, 3.841, 17.846], [3.76, 3.241, 12.409], [3.163, 3.868, 17.759], [4.598, 3.835, 16.241], [1.801, 2.152, 18.163], [4.348, 7.215, 15.798], [5.797, 9.273, 16.512], [2.902, 7.379, 19.903], [1.756, 9.086, 18.241], [5.297, 5.626, 21.913], [1.616, 0.322, 16.347], [8.107, 5.63, 21.867], [7.041, 2.201, 18.243], [5.711, 2.115, 16.637], [0.372, 3.88, 20.101], [7.056, 9.146, 18.271], [0.373, 7.379, 20.1], [0.051, 9.129, 21.913], [9.403, 7.378, 21.493], [6.941, 0.407, 16.459], [9.59, 2.055, 17.77], [5.746, 5.609, 16.53], [9.724, 7.345, 16.267], [0.414, 9.06, 16.661], [4.151, 3.876, 21.491], [8.153, 0.379, 19.908], [1.677, 7.368, 16.264], [8.109, 2.13, 21.868], [8.154, 7.378, 19.909], [0.607, 2.181, 16.387], [1.736, 5.633, 18.214], [6.74, 2.129, 20.393], [4.239, 9.064, 17.832], [7.103, 3.935, 16.23], [9.571, 9.108, 18.135], [2.902, 0.379, 19.904], [5.624, 0.379, 20.101], [9.405, 0.377, 21.492], [0.374, 0.379, 20.097], [1.488, 5.63, 20.387], [3.094, 7.383, 17.713], [5.299, 2.128, 21.918], [6.74, 9.128, 20.39], [8.406, 0.318, 17.802], [5.626, 7.378, 20.1], [9.402, 3.878, 21.495], [8.108, 9.131, 21.866], [8.343, 7.366, 17.819], [2.9, 3.879, 19.906], [0.05, 5.629, 21.915], [9.502, 10.47, 15.991], [5.393, 3.411, 11.858], [0.468, 1.165, 13.045], [9.719, 3.915, 16.075], [4.485, 0.515, 16.205], [8.32, 3.634, 14.889], [1.725, 3.915, 16.268], [7.47, 6.324, 12.07], [9.155, 1.013, 14.856]]}, "structure_after_r2SCAN": {"cell_angstrom": [10.5, 10.5, 27.0], "elements": "O O O O O O O O O Si O O Si Si O Si Si Si O O O O O O O Si O O O O O Si O O O O O O O O O O Si Si Si O Si O O O Si O O O Si Si O O Si Si Si O Si O Si Si O O Si O Si Si O Hf O O O O O O O Hf Hf O O O Hf Hf O Hf O O O Hf Hf O Hf O O O Hf O O O O O O Hf O O O O Hf O O Hf O Hf Hf O O O O Hf O Hf O O O O O Hf O Hf Hf O Hf Hf O Hf O Hf O O O Al Be O O Al O O Be", "tags": "100100010010101110101101110110001101111000110010000000101110111110110000222121121221112121122211111112121211212221111122122112111222221221222122111111111", "positions_angstrom": [[0.908, 0.789, 9.947], [7.977, 2.748, 6.709], [0.426, 9.484, 7.292], [2.278, 9.298, 12.031], [2.584, 2.646, 5.582], [4.185, 0.449, 6.043], [9.515, 9.741, 5.105], [1.47, 5.675, 9.637], [2.039, 4.202, 7.608], [7.746, 1.691, 7.905], [0.11, 10.438, 12.092], [6.371, 1.012, 7.448], [2.303, 1.378, 9.308], [0.568, 9.525, 5.665], [5.933, 8.848, 14.586], [5.452, 5.562, 9.427], [1.249, 5.674, 11.233], [9.56, 9.828, 8.079], [6.269, 9.878, 10.15], [1.297, 8.131, 5.168], [8.63, 6.305, 9.845], [3.177, 0.374, 10.262], [8.597, 4.931, 5.468], [8.985, 8.352, 11.775], [7.451, 1.892, 9.48], [2.513, 3.009, 11.645], [0.085, 3.268, 6.08], [8.481, 5.167, 14.236], [5.968, 7.153, 9.418], [8.351, 9.051, 7.324], [9.152, 0.88, 7.909], [5.559, 10.349, 6.701], [6.61, 3.908, 13.079], [10.289, 6.123, 11.755], [2.138, 6.81, 7.344], [1.851, 1.557, 12.257], [9.624, 9.44, 9.646], [5.848, 1.762, 11.438], [1.435, 4.197, 11.882], [9.245, 4.48, 8.052], [2.243, 1.184, 7.734], [7.773, 6.522, 7.419], [8.877, 6.798, 11.35], [3.264, 8.041, 11.738], [9.147, 3.828, 6.544], [1.614, 5.299, 5.285], [7.163, 5.381, 13.341], [8.038, 7.598, 5.082], [1.598, 0.23, 5.332], [6.657, 4.666, 8.679], [1.607, 3.85, 6.09], [4.051, 5.562, 8.602], [10.165, 6.702, 6.448], [6.602, 9.758, 5.561], [6.85, 0.858, 10.618], [1.216, 6.734, 6.009], [2.615, 2.833, 10.005], [4.207, 7.742, 13.027], [5.38, 8.696, 9.443], [2.69, 1.112, 6.165], [5.089, 7.523, 14.323], [2.351, 6.719, 11.753], [9.334, 9.817, 11.202], [4.057, 8.354, 10.374], [1.792, 0.14, 11.236], [8.066, 5.465, 8.6], [5.293, 4.845, 10.842], [8.18, 0.396, 11.47], [8.619, 6.443, 6.046], [5.19, 9.317, 7.933], [2.451, 5.576, 8.356], [8.099, 9.102, 5.712], [5.738, 3.798, 20.119], [4.269, 7.298, 21.507], [2.973, 2.051, 21.882], [4.369, 5.641, 17.942], [5.415, 9.048, 21.932], [7.1, 5.445, 18.245], [8.143, 1.913, 14.734], [8.268, 3.799, 19.929], [5.978, 6.112, 14.283], [6.855, 5.548, 20.41], [1.604, 2.051, 20.407], [4.4, 2.067, 18.121], [9.645, 5.498, 18.092], [0.18, 1.583, 14.429], [1.606, 9.05, 20.404], [0.517, 5.59, 16.646], [0.166, 2.048, 21.933], [3.199, 0.314, 17.767], [6.919, 7.306, 16.551], [2.974, 9.053, 21.879], [2.972, 5.554, 21.881], [4.268, 0.298, 21.509], [8.502, 3.778, 17.858], [3.825, 3.256, 12.468], [3.249, 3.805, 17.772], [4.669, 3.768, 16.267], [1.893, 2.084, 18.189], [4.414, 7.165, 15.824], [5.875, 9.206, 16.534], [3.019, 7.3, 19.922], [1.844, 9.01, 18.256], [5.413, 5.547, 21.932], [1.696, 0.26, 16.388], [8.223, 5.551, 21.886], [7.128, 2.134, 18.264], [5.784, 2.041, 16.658], [0.488, 3.8, 20.12], [7.153, 9.077, 18.285], [0.49, 7.3, 20.119], [0.167, 9.05, 21.932], [9.519, 7.299, 21.512], [7.021, 0.34, 16.48], [9.679, 1.993, 17.814], [5.824, 5.543, 16.54], [9.797, 7.282, 16.298], [0.497, 8.996, 16.674], [4.267, 3.797, 21.51], [8.269, 0.3, 19.928], [1.749, 7.297, 16.288], [8.225, 2.051, 21.887], [8.27, 7.298, 19.928], [0.677, 2.113, 16.416], [1.835, 5.564, 18.229], [6.856, 2.05, 20.412], [4.332, 8.987, 17.867], [7.17, 3.856, 16.251], [9.666, 9.052, 18.151], [3.018, 0.3, 19.923], [5.74, 0.3, 20.12], [9.521, 0.298, 21.511], [0.49, 0.3, 20.116], [1.604, 5.551, 20.406], [3.182, 7.313, 17.724], [5.415, 2.048, 21.937], [6.856, 9.049, 20.409], [8.494, 0.26, 17.812], [5.742, 7.298, 20.119], [9.518, 3.799, 21.514], [8.224, 9.052, 21.885], [8.434, 7.298, 17.832], [3.016, 3.8, 19.926], [0.166, 5.55, 21.934], [9.6, 10.439, 16.018], [5.442, 3.402, 11.852], [0.554, 1.149, 13.042], [9.789, 3.852, 16.094], [4.562, 0.435, 16.241], [8.382, 3.581, 14.899], [1.8, 3.84, 16.302], [7.536, 6.338, 12.13], [9.267, 0.962, 14.857]]}, "run_times": ["melt and quench of 2 cells with the learned potential PET-MAD, 64 runs (153 atoms): 2,022 to 5,559 s each on 4 vCPUs (AMD EPYC, Intel Xeon).", "r²SCAN relaxation, 128 runs (153 atoms): 87 to 717 s each on 16 vCPUs (AMD EPYC, Intel Xeon).", "HSE06 single point, 4 runs (153 atoms): 352 to 826 s each on 16 vCPUs (AMD EPYC, Intel Xeon)."]}